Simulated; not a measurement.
{"material": "amorphous SiO₂/largely crystalline HfO₂ with an oxide layer of 75% Lu and 25% Rb", "family": "dipole layers between amorphous silica and largely crystalline hafnia", "design": {"dopant": "Rb", "codopant": "Lu", "share": 75}, "added_cations_1e14_per_cm2": {"Lu": 5.44, "Rb": 1.81}, "method": "Learned potentials made this structure. NEP89 quenched the two films, and PET-MAD relaxed them, and then, with every mass set to 25 u, melted the middle of the stack at 5000 K, held it at 3200 K for 4.5 ps, cooled it to 1400 K in 9 ps and then to 100 K, and relaxed it. r²SCAN at 500 eV (PAW, Γ point, dipole correction) then relaxed it for up to 12 steps, towards 0.12 eV/Å. Atoms tagged 0 stayed where the potentials put them, and those tagged 2 moved as one body. The undoped stacks' and crystalline oxides' values were calculated beforehand in the DFT code, with the same PAW files. A threshold shift is the vacuum step of a blank, which is the same stack with a layer of HfO₂, less this stack's.", "check_against_measurements": "This method missed its check: for six elements, differences between mean shifts were 0.32 V off, where 0.25 was allowed and predicting no change gives 0.44. That supports a large change's direction, and not its size. The other quantities are unchecked. No measured shift was compared for Lu. No measured shift was compared for Rb.", "limits": "There is no silicon channel, gate metal or fixed charge, and the layer was put at the interface by hand. The potentials have no explicit long-range electrostatics. PET-MAD's energies favour large dipoles more than r²SCAN's do, so it probably exaggerates differences between layers. The slab's free faces can set its gap. The melt's height is fixed by an assumed volume for each oxide, which the added thickness mostly repeats.", "note": "This is one small glass. Its step scatters from glass to glass by 0.6 to 1.2 V, depending on the layer, so only the mean of many is a prediction. A state's shares are as the DFT code divides it among the atoms, and another division would give other shares.", "zero_of_the_shifts": "The blank only adds HfO₂ to HfO₂, which should shift nothing, yet its vacuum step lies 0.26 ± 0.05 V from that of the stack with no layer, for an unknown cause. So the zero of these shifts is unsure by about that much, and those from the blank were mostly more negative than the measured ones.", "threshold_shift_of_all_cells_V": {"mean": -0.663, "standard_error": 0.092, "cells": 127, "mean_from_the_stack_with_no_layer": -0.401}, "r2SCAN": {"vacuum_step_hafnia_less_silica_eV": -1.766, "slab_gap_eV": 3.852, "highest_filled_state_shares": {"Si": 0.03, "O": 0.93, "Hf": 0.0, "Lu": 0.03, "Rb": 0.0}, "lowest_empty_state_shares": {"Si": 0.0, "O": 0.4, "Hf": 0.6, "Lu": 0.0, "Rb": 0.0}, "threshold_shift_V": 1.145, "largest_force_left_eV_per_angstrom": 0.105, "dopants": {"Lu": {"effective_coordination_number": 5.1, "oxygen_bond_angstrom": 2.186, "share_of_its_oxygens_on_Si": 0.54, "share_of_its_oxygens_on_Hf": 0.46}, "Rb": {"effective_coordination_number": 7.06, "oxygen_bond_angstrom": 3.105, "share_of_its_oxygens_on_Si": 0.87, "share_of_its_oxygens_on_Hf": 0.07}}, "Si_O_Si_bridges": 42, "oxygens_on_one_Si": 12, "O_O_bonds": 0}, "structure_from_the_learned_potentials": {"cell_angstrom": [10.5, 10.5, 30.0], "elements": "Si O O Si Si O O O O Si O O O Si O Si O Si O O O O Si O Si Si Si Si O O Si O O O Si Si Si Si O O O O Si O O O Si O O O O O O O O Si O O O O O O O O O Si O Si O Si O Si O O O Hf O O Hf O Hf Hf Hf O O Hf Hf O Hf O O O Hf O Hf O O O O O Hf Hf O O Hf O Hf O O O O O O Hf Hf O O Hf O O O O O Hf O Hf O O O Hf O Hf O O O Hf Hf O O Hf O O O O Lu Rb O O O Lu Lu O O Lu Rb O O Lu O O O Lu", "tags": "011110101110101011011100011100110011010010000101001111111101111000100001212211212121211222211211112122212211112111122122121122222212211212112121111111111111111111", "positions_angstrom": [[6.169, 8.598, 8.782], [1.586, 9.833, 11.298], [9.429, 3.074, 10.096], [10.386, 9.919, 11.118], [9.089, 6.241, 14.668], [3.147, 6.063, 7.023], [2.01, 4.721, 11.234], [7.966, 6.501, 6.28], [5.517, 8.219, 10.179], [7.621, 6.369, 12.101], [7.028, 2.733, 11.175], [3.481, 0.656, 8.443], [5.675, 1.554, 13.072], [1.668, 5.991, 7.713], [7.699, 2.231, 14.786], [1.436, 3.488, 6.414], [2.024, 9.16, 13.811], [2.307, 8.736, 12.283], [7.749, 8.847, 8.974], [6.009, 6.679, 12.309], [5.133, 1.093, 10.479], [1.33, 0.566, 15.457], [9.06, 3.06, 6.76], [9.16, 4.525, 7.404], [2.323, 1.757, 8.63], [8.522, 3.325, 11.467], [2.782, 3.264, 11.227], [2.324, 6.219, 10.714], [2.502, 4.258, 5.401], [5.231, 5.897, 5.623], [8.828, 7.886, 9.662], [9.322, 2.731, 12.718], [0.892, 1.212, 9.152], [1.892, 6.64, 9.193], [4.877, 7.42, 11.393], [8.956, 3.264, 14.995], [6.396, 6.218, 6.767], [6.02, 2.342, 14.473], [6.425, 4.864, 7.704], [9.197, 1.808, 7.793], [1.451, 8.526, 16.396], [5.918, 7.503, 7.623], [6.14, 3.351, 7.127], [2.119, 2.193, 7.078], [5.834, 2.175, 8.197], [2.835, 2.876, 9.65], [3.899, 4.96, 6.05], [1.742, 7.26, 11.823], [10.445, 3.09, 5.819], [4.702, 3.563, 6.378], [6.893, 0.762, 18.812], [3.953, 8.518, 12.194], [8.152, 4.905, 11.724], [10.48, 5.992, 18.804], [3.938, 6.281, 10.775], [5.56, 2.214, 11.577], [4.378, 3.349, 11.626], [9.448, 0.493, 10.265], [7.493, 2.953, 6.245], [8.293, 6.971, 13.453], [8.038, 7.304, 10.907], [10.146, 8.569, 10.251], [1.958, 5.786, 17.131], [9.209, 6.753, 8.611], [0.376, 6.528, 6.793], [5.028, 0.92, 8.861], [9.967, 10.192, 12.63], [9.854, 1.72, 9.276], [5.696, 10.062, 8.361], [9.309, 6.097, 7.163], [1.32, 4.409, 7.774], [2.146, 9.645, 15.396], [7.262, 10.095, 22.781], [7.214, 8.767, 18.97], [2.009, 2.36, 24.547], [5.513, 3.731, 23.072], [9.129, 3.442, 20.938], [9.014, 0.939, 20.399], [3.764, 6.314, 24.174], [3.649, 9.474, 15.931], [2.012, 3.73, 23.074], [5.416, 9.999, 19.383], [9.012, 8.981, 23.074], [7.406, 3.296, 19.066], [5.515, 5.169, 24.598], [7.212, 1.984, 20.538], [0.156, 7.36, 20.454], [7.261, 7.569, 22.59], [0.264, 6.316, 24.174], [0.259, 7.568, 22.59], [9.012, 7.611, 24.547], [5.46, 8.693, 20.927], [2.045, 10.0, 19.362], [5.514, 10.419, 24.597], [2.059, 4.851, 18.914], [3.726, 0.648, 18.97], [8.994, 6.136, 20.798], [1.996, 6.216, 20.417], [2.009, 7.609, 24.549], [3.648, 3.506, 18.948], [2.011, 8.98, 23.076], [7.264, 6.316, 24.174], [3.757, 7.568, 22.591], [3.973, 6.026, 18.746], [0.262, 1.067, 24.172], [0.262, 10.094, 22.784], [0.354, 2.133, 20.446], [5.536, 6.181, 20.699], [2.017, 0.901, 20.825], [5.918, 4.121, 17.232], [0.258, 2.318, 22.588], [1.97, 8.697, 20.905], [1.999, 2.323, 12.246], [8.975, 4.696, 19.327], [7.279, 7.308, 20.451], [9.012, 10.419, 24.598], [3.756, 2.318, 22.588], [5.531, 4.674, 19.114], [0.264, 4.845, 22.785], [2.013, 10.418, 24.598], [1.967, 3.453, 20.903], [5.51, 2.361, 24.543], [9.008, 8.689, 20.895], [3.813, 7.242, 20.465], [2.015, 5.168, 24.599], [3.763, 1.067, 24.172], [9.009, 2.361, 24.543], [3.762, 4.844, 22.784], [5.51, 7.61, 24.546], [9.012, 3.732, 23.072], [8.457, 4.719, 14.498], [7.263, 1.067, 24.17], [3.762, 10.094, 22.784], [0.584, 0.767, 18.79], [8.898, 3.35, 16.689], [5.512, 8.982, 23.073], [3.709, 2.146, 20.468], [7.258, 2.32, 22.587], [5.451, 0.891, 20.843], [8.924, 10.015, 18.97], [9.013, 5.169, 24.598], [0.344, 3.409, 18.783], [7.263, 4.846, 22.782], [3.745, 8.628, 18.898], [0.097, 1.796, 16.937], [5.936, 9.3, 14.431], [10.492, 2.758, 14.943], [5.5, 3.424, 20.844], [7.326, 5.862, 18.927], [6.396, 5.403, 15.689], [3.482, 7.48, 16.936], [8.941, 0.538, 17.243], [0.14, 8.699, 18.864], [7.104, 2.131, 17.123], [2.663, 4.735, 14.372], [5.566, 1.51, 15.763], [8.467, 6.726, 16.094], [0.148, 6.984, 16.852], [0.163, 6.276, 14.814], [5.645, 3.895, 14.387], [4.899, 6.751, 15.698], [0.473, 1.406, 13.337]]}, "structure_after_r2SCAN": {"cell_angstrom": [10.5, 10.5, 30.0], "elements": "Si O O Si Si O O O O Si O O O Si O Si O Si O O O O Si O Si Si Si Si O O Si O O O Si Si Si Si O O O O Si O O O Si O O O O O O O O Si O O O O O O O O O Si O Si O Si O Si O O O Hf O O Hf O Hf Hf Hf O O Hf Hf O Hf O O O Hf O Hf O O O O O Hf Hf O O Hf O Hf O O O O O O Hf Hf O O Hf O O O O O Hf O Hf O O O Hf O Hf O O O Hf Hf O O Hf O O O O Lu Rb O O O Lu Lu O O Lu Rb O O Lu O O O Lu", "tags": "011110101110101011011100011100110011010010000101001111111101111000100001212211212121211222211211112122212211112111122122121122222212211212112121111111111111111111", "positions_angstrom": [[6.169, 8.598, 8.782], [1.559, 9.804, 11.383], [9.384, 3.084, 10.053], [10.367, 9.905, 11.149], [8.925, 6.08, 14.721], [3.147, 6.063, 7.023], [1.986, 4.698, 11.233], [7.966, 6.501, 6.28], [5.493, 8.223, 10.173], [7.574, 6.331, 12.09], [6.973, 2.732, 11.145], [3.481, 0.656, 8.443], [5.668, 1.46, 13.029], [1.668, 5.991, 7.713], [7.566, 2.073, 14.919], [1.436, 3.488, 6.414], [1.961, 8.951, 13.895], [2.256, 8.665, 12.333], [7.749, 8.847, 8.974], [5.969, 6.667, 12.274], [5.102, 1.074, 10.473], [1.23, 0.31, 15.602], [9.06, 3.06, 6.76], [9.16, 4.525, 7.404], [2.323, 1.757, 8.63], [8.476, 3.301, 11.424], [2.735, 3.23, 11.247], [2.298, 6.192, 10.706], [2.502, 4.258, 5.401], [5.231, 5.897, 5.623], [8.82, 7.878, 9.671], [9.273, 2.653, 12.639], [0.892, 1.212, 9.152], [1.892, 6.64, 9.193], [4.838, 7.413, 11.369], [8.739, 3.145, 15.29], [6.396, 6.218, 6.767], [5.901, 2.179, 14.472], [6.425, 4.864, 7.704], [9.197, 1.808, 7.793], [1.272, 8.284, 16.489], [5.918, 7.503, 7.623], [6.14, 3.351, 7.127], [2.119, 2.193, 7.078], [5.834, 2.175, 8.197], [2.825, 2.862, 9.669], [3.899, 4.96, 6.05], [1.7, 7.205, 11.832], [10.445, 3.09, 5.819], [4.702, 3.563, 6.378], [6.528, 0.296, 18.768], [3.905, 8.477, 12.209], [8.123, 4.875, 11.725], [10.215, 5.444, 18.77], [3.911, 6.264, 10.757], [5.525, 2.184, 11.572], [4.322, 3.296, 11.68], [9.465, 0.505, 10.292], [7.493, 2.953, 6.245], [8.184, 6.84, 13.508], [8.053, 7.292, 10.937], [10.134, 8.571, 10.26], [1.719, 5.452, 17.122], [9.209, 6.753, 8.611], [0.376, 6.528, 6.793], [5.028, 0.92, 8.861], [9.914, 10.159, 12.659], [9.854, 1.72, 9.276], [5.696, 10.062, 8.361], [9.309, 6.097, 7.163], [1.32, 4.409, 7.774], [2.032, 9.384, 15.495], [6.922, 9.574, 22.754], [6.888, 8.311, 18.958], [1.668, 1.838, 24.52], [5.172, 3.21, 23.044], [8.847, 2.973, 20.853], [8.641, 0.445, 20.389], [3.424, 5.793, 24.147], [3.521, 9.139, 16.053], [1.672, 3.208, 23.047], [5.079, 9.513, 19.363], [8.671, 8.46, 23.047], [7.01, 2.83, 19.109], [5.175, 4.648, 24.57], [6.842, 1.471, 20.525], [-0.191, 6.83, 20.429], [6.921, 7.048, 22.563], [-0.076, 5.795, 24.147], [-0.081, 7.047, 22.562], [8.672, 7.09, 24.52], [5.13, 8.188, 20.902], [1.71, 9.5, 19.347], [5.174, 9.898, 24.57], [1.746, 4.414, 18.849], [3.374, 0.166, 18.964], [8.647, 5.634, 20.698], [1.677, 5.72, 20.397], [1.669, 7.088, 24.522], [3.321, 3.037, 18.956], [1.671, 8.459, 23.048], [6.924, 5.795, 24.146], [3.417, 7.047, 22.564], [3.667, 5.559, 18.748], [-0.078, 0.546, 24.145], [-0.078, 9.573, 22.756], [0.016, 1.643, 20.43], [5.239, 5.675, 20.691], [1.671, 0.395, 20.8], [5.571, 3.675, 17.252], [-0.082, 1.796, 22.56], [1.619, 8.196, 20.874], [1.91, 2.327, 12.276], [8.629, 4.186, 19.179], [6.959, 6.819, 20.397], [8.672, 9.898, 24.57], [3.416, 1.796, 22.561], [5.184, 4.174, 19.127], [-0.076, 4.324, 22.757], [1.673, 9.897, 24.571], [1.631, 2.941, 20.905], [5.169, 1.84, 24.516], [8.683, 8.191, 20.875], [3.502, 6.739, 20.458], [1.675, 4.647, 24.572], [3.422, 0.546, 24.145], [8.669, 1.84, 24.516], [3.422, 4.323, 22.757], [5.17, 7.089, 24.518], [8.672, 3.21, 23.044], [8.31, 4.542, 14.616], [6.923, 0.546, 24.143], [3.421, 9.572, 22.757], [0.17, 0.188, 18.826], [8.552, 3.257, 16.949], [5.172, 8.46, 23.046], [3.354, 1.655, 20.449], [6.918, 1.799, 22.56], [5.107, 0.371, 20.839], [8.595, 9.571, 18.932], [8.673, 4.648, 24.57], [0.151, 2.846, 18.714], [6.923, 4.325, 22.754], [3.422, 8.15, 18.918], [-0.112, 1.328, 16.987], [5.807, 9.07, 14.482], [10.222, 2.543, 15.155], [5.139, 2.907, 20.854], [6.991, 5.404, 18.82], [6.28, 5.121, 15.923], [3.267, 7.098, 16.959], [8.607, 0.214, 17.248], [-0.244, 8.146, 18.814], [6.796, 1.736, 17.138], [2.608, 4.748, 14.251], [5.37, 1.239, 15.658], [8.305, 6.542, 16.162], [-0.056, 6.705, 16.936], [-0.001, 6.104, 14.855], [5.558, 3.737, 14.458], [4.784, 6.452, 15.803], [0.32, 1.429, 13.344]]}, "run_times": ["melt and quench of 2 cells with the learned potential PET-MAD, 64 runs (162 atoms): 2,003 to 5,338 s each on 4 vCPUs (AMD EPYC, Intel Xeon).", "r²SCAN relaxation, 128 runs (162 atoms): 145 to 901 s each on 16 vCPUs (AMD EPYC, Intel Xeon).", "HSE06 single point, 4 runs (162 atoms): 586 to 920 s each on 16 vCPUs (AMD EPYC, Intel Xeon)."]}